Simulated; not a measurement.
{"formula": "Mn4Co2GeSi", "space_group": "P-4m2", "property": "plasma frequency and Fermi velocity", "method": {"name": "r²SCAN", "program": "The DFT code and BoltzTraP2 26.3.1", "known_error": "In our tests on 28 metals, its plasma frequencies missed the measured ones by 13% in the median and were mostly too high, most of all in the magnets Fe and FeSn, at 1.7 and 2.6 times the measured."}, "notes": ["BoltzTraP2 interpolated the bands from 1274 irreducible k-points. The sums over the Fermi surface are at 300 K, without spin–orbit coupling. The plasma frequency is Drude's, unscreened. All electrons are taken to have one mean free path λ, which isn't calculated. Correlations that make electrons heavier are left out.", "These are the figures of the magnetic order that is given, and can change much with that order.", "The remaining notes are on the crystal's structure and ground state.", "r²SCAN puts the magnetic metals Cr, Fe and Co too low in energy beside many of their compounds, so one that has been made can seem unstable, most of all where that element is among its competing phases.", "r²SCAN can give a metal moments that are too large, or that the real one lacks, and can choose the wrong order.", "r²SCAN's large moments on Mn made several metals' volumes over 5% too large in our tests."], "caution": "The crystal's structure or ground state is in some doubt; see the notes after the results.", "structure": {"cell": {"a": 3.757, "c": 6.814}, "sites": [["Mn", "1a", 0, 0, 0], ["Mn", "1c", 0.5, 0.5, 0.5], ["Mn", "2g", 0, 0.5, 0.2553], ["Co", "2g", 0, 0.5, 0.7429], ["Ge", "1b", 0.5, 0.5, 0], ["Si", "1d", 0, 0, 0.5]], "relaxed_in": "r²SCAN", "starting_structure": "a calculated one from the Open Quantum Materials Database"}, "values": {"plasma_frequency_eV": 2.24, "rms_fermi_velocity_1e5_m_per_s": 3.16, "resistivity_times_mean_free_path_1e-16_ohm_m2": 34.7, "lowest_plasma_frequency_eV": 2.22, "highest_plasma_frequency_eV": 2.27, "resistivity_times_mean_free_path_along_best_axis_1e-16_ohm_m2": 34.5, "resistivity_times_mean_free_path_along_worst_axis_1e-16_ohm_m2": 35.0, "spin_polarisation_of_current_percent": 90}, "ground_state": {"method": "r²SCAN", "program": "dft", "energy_above_hull_meV_per_atom": 106, "magnetic_order": "ferrimagnetic"}, "notes_on_the_results": {"notes": ["The plasma frequency is 2.22 eV in the ab plane and 2.27 along c, with a root mean square of 2.24.", "The resistivity times λ is 34.5 × 10⁻¹⁶ Ω m² in the ab plane and 35.0 along c, with a harmonic mean of 34.7.", "The mean plasma frequency is 2.18 eV for the majority spin and 0.50 eV for the minority spin, which add in squares. In these sums the two spins have 0.21 and 0.02 states per eV and atom, with root-mean-square velocities of 3.24 and 2.22 × 10⁵ m/s. With one relaxation time, the current's spin polarisation is 90%, in favour of the majority spin.", "The remaining notes are on the crystal's structure and ground state.", "The crystal's relaxation moved far from the starting structure."]}, "run_times": {"this_property": ["r²SCAN single point with band energies, 8 runs (8 atoms, 968 k-points, spin-polarised): from 14 s (bands at 84 k-points) to 39 s (bands at 637 k-points) on 16 vCPUs (AMD EPYC), summing to 3.4 min.", "BoltzTraP2, band interpolation and Boltzmann transport, 4 runs (8 atoms): from 5 s (10 bands, 216 irreducible k-points) to 21 s (10 bands, 1,274 irreducible k-points) on 4 vCPUs (AMD EPYC), summing to 40 s.", "Together these used 57 vCPU-minutes."]}}